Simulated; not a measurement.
{"formula": "Sr2Pd4AsP3", "space_group": "P-4m2", "property": "orbital make-up of the electronic states", "method": {"name": "r²SCAN, with Löwdin's projections of the states", "program": "our DFT code", "known_error": "In our tests on 61 crystals, our DFT code and VASP agreed within 0.05 eV on a centre and 1 point on a share nine times in ten, but another choice of orbitals often changes a share by 10 to 60% of itself, and typically moves a centre by 0.1 eV, or by 0.3 for an early metal's d and 0.7 for a metal's p."}, "notes": ["Our DFT code projects the states on free atoms' orbitals, made orthogonal by Löwdin's method, and our own script averages over energy, so counts and shares are approximate.", "A shell's centre is the mean energy of the middle 80% of its filled states, over all its element's atoms, and its marks are the means around their 10% and 90% points. Its count includes its share of the bonds, so a formally empty shell has one too.", "Energies are from the Fermi level, and states are counted down to −12 eV, or −17 for As 4s, As 4p and P 3p. A shell may have gaps between its marks, so its centre is a mean and needn't be a level. Weight in a distant band can pull a mark far out, and the centre too.", "Densities of states are of both spins, and are converged to about 5%, except beside narrow peaks and in dips. Those at the Fermi level are averaged over about 0.1 eV, so beside a steep edge they take in its tail.", "The rest of the states lies in shells that aren't named, such as most elements' outer s, or in no orbital, as between the atoms. Most metals' empty p shells aren't projected on, so their neighbours' counts and shares take in part of that weight.", "The empty d shell of Sr is projected on for the shares, and not for the counts.", "The d shell of Sr is wide enough to take in part of the neighbours' states, so its weight at the Fermi level can be too high."], "values": {"filled_shells": {"Pd 4d": {"electrons_per_atom": 9.3, "centre_eV": -3.56, "lower_mark_eV": -5.4, "upper_mark_eV": -1.5}, "As 4s": {"electrons_per_atom": 1.7, "centre_eV": -11.16, "lower_mark_eV": -12.8, "upper_mark_eV": -3.2}, "As 4p": {"electrons_per_atom": 3.7, "centre_eV": -3.8, "lower_mark_eV": -6.5, "upper_mark_eV": -0.8}, "P 3p": {"electrons_per_atom": 3.9, "centre_eV": -3.65, "lower_mark_eV": -5.8, "upper_mark_eV": -0.6}}, "states_at_the_fermi_level_per_eV_per_atom": 0.48, "mean_states_per_eV_per_atom_in_ranges_from_the_fermi_level": {"−1.5 to 0 eV": 0.56, "−0.3 to 0 eV": 0.56, "0 to 0.3 eV": 0.39, "0 to 1.5 eV": 0.35}, "shares_at_the_fermi_level_percent": {"P 3p": 34, "Pd 4d": 32, "Sr 4d": 14, "As 4p": 10, "As 4s": 1, "the rest": 9}, "states_at_the_fermi_level_per_eV_per_atom_of_its_element": {"Sr 4d": 0.33, "Pd 4d": 0.38, "As 4s": 0.044, "As 4p": 0.47, "P 3p": 0.54}}, "structure": {"cell": {"a": 4.348, "c": 9.824}, "sites": [["Sr", "2g", 0, 0.5, 0.2507], ["Pd", "1a", 0, 0, 0], ["Pd", "1b", 0.5, 0.5, 0], ["Pd", "2g", 0, 0.5, 0.6253], ["As", "1c", 0.5, 0.5, 0.5], ["P", "1d", 0, 0, 0.5], ["P", "2g", 0, 0.5, 0.8718]], "relaxed_in": "r²SCAN", "starting_structure": "a calculated one from the Alexandria database"}, "ground_state": {"method": "r²SCAN", "program": "our DFT code", "energy_above_hull_meV_per_atom": 60, "magnetic_order": "none"}, "notes_on_the_results": {"notes": ["Within 1.5 eV of the Fermi level the density of states, per eV and atom and averaged over about 0.1 eV, is highest (0.71) at −0.85 eV. Within 1.5 eV of the Fermi level it is lowest (0.25) at the upper end of that range."]}, "run_times": {"this_property": ["Our DFT code, r²SCAN single point with density of states, 2 runs (10 atoms, 256 k-points, 1,575-point k-mesh for the density of states): 27 to 30 s each on 16 vCPUs (AMD EPYC).", "Of these, the runs added for the analysis of the shells (methods run: r²SCAN) used 8.0 vCPU-minutes.", "Of these, the runs added for the analysis of the Fermi level (methods run: r²SCAN) used 7.2 vCPU-minutes.", "A calculation may also rest on runs that weren't added for it."]}}